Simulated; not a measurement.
{"formula": "BaSrCuO3", "space_group": "C2/m", "property": "effective masses", "method": {"name": "r²SCAN without spin–orbit coupling or phonons, as the bare bands' conductivity masses, averaged over each edge's carriers at 300 K", "program": "The DFT code and BoltzTraP2 26.3.1", "known_error": "We have no test on magnets, whose masses depend strongly on the functional."}, "notes": ["A carrier's mass is the harmonic mean over directions.", "The distance to the next band is the least at one k-point, among the states within 0.1 eV of the edge.", "The moments are held in their order, which a real crystal may have lost at 300 K. Another order, even of nearly the same energy, can halve or double a heavy mass.", "Values are capped at 50 mₑ. A heavier mass is only rough, and the interpolation's noise can make it far too light.", "The remaining notes are on the crystal's structure and ground state.", "r²SCAN can choose the wrong magnetic order, or give one to a crystal that really has none."], "caution": "Some of these results are doubtful; see the notes after them.", "values": {"electron_mass_mₑ": 1.6, "electron_masses_by_direction_mₑ": {"along b": 0.56, "at 7° from the normal to the bc plane": 18, "at 7° from c": "over 50"}, "electron_density_of_states_mass_mₑ": 8.6, "effective_density_of_conduction_states_at_300_K_per_cm3": 6.4e+20, "distance_to_the_next_conduction_band_of_its_spin_eV": 0.0, "hole_mass_mₑ": 0.77, "hole_masses_by_direction_mₑ": {"along b": 0.26, "at 16° from the normal to the bc plane": 17, "at 16° from c": "over 50"}, "hole_density_of_states_mass_mₑ": 5.9, "effective_density_of_valence_states_at_300_K_per_cm3": 3.6e+20, "distance_to_the_next_valence_band_of_its_spin_eV": 0.0}, "structure": {"cell": {"a": 13.33, "b": 4, "c": 7.347, "beta": 105.8}, "sites": [["Ba", "4i", 0.1452, 0, 0.0751], ["Sr", "4i", 0.1469, 0, 0.5707], ["Cu", "4i", 0.4992, 0, 0.7312], ["O", "4i", 0.0003, 0, 0.2686], ["O", "4i", 0.3474, 0, 0.6608], ["O", "4i", 0.3502, 0, 0.1903]], "relaxed_in": "r²SCAN", "starting_structure": "a calculated one from the Alexandria database"}, "ground_state": {"method": "r²SCAN", "program": "dft", "energy_above_hull_meV_per_atom": 7, "magnetic_order": "antiferromagnetic"}, "notes_on_the_results": {"notes": ["Electrons: 0.56 mₑ along b, 18.2 at 7° from the normal to the bc plane and 280 at 7° from c, with a harmonic mean of 1.62. Their density-of-states mass, with all bands and valleys, is 8.63 mₑ. At the edge's own wavevector, the next band of its spin lies 0.05 eV higher. Among the states within 0.1 eV of the edge, that vertical distance falls to zero.", "Holes: 0.26 mₑ along b, 17.3 at 16° from the normal to the bc plane and 260 at 16° from c, with a harmonic mean of 0.77. Their density-of-states mass, with all bands and valleys, is 5.91 mₑ. At the edge's own wavevector, the next band of its spin lies 0.07 eV lower. Among the states within 0.1 eV of the edge, that vertical distance falls to zero.", "HSE06 puts a band edge in another valley, so the masses may differ from these.", "The gap of these bands, 1.09 eV, is well under HSE06's, 2.73, but HSE06 can overstate the gaps of such compounds, so either may be the nearer.", "The magnetic cell is twice as large as the crystal's primitive cell. That folds the bands, so the next band can be the same one, brought from another wavevector.", "The remaining notes are on the crystal's structure and ground state.", "Without a U, the gap in r²SCAN of a compound with moments on an open d shell can be several times too narrow."]}, "run_times": {"this_property": ["r²SCAN single point with band energies, 6 runs (24 atoms, 120 k-points, spin-polarised): from 23 s (bands at 1 k-point) to 1.7 min (bands at 320 k-points) on 16 vCPUs (AMD EPYC), summing to 6.5 min.", "BoltzTraP2, band interpolation and Boltzmann transport (24 atoms, 10 bands, 609 irreducible k-points): 7 s on 4 vCPUs (Intel Xeon).", "Together these used 1.8 vCPU-hours."]}}